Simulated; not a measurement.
{"material": "P3₁21 IrGe₄(0001) on Pm-3m SrHg(111)", "family": "joints between two conductors", "design": {"substrate": "SrHg", "film": "IrGe4", "fit": 1}, "method": "One abrupt interface between two stoichiometric slabs in vacuum, at 0 K, with the film strained to the substrate. Indices are on the axes of each space group's standard setting. Each crystal was relaxed beforehand in r²SCAN+rVV10 in VASP. The learned potential PET-MAD ranked its faces and endings, and with D3 chose the arrangement, and but for magnetic metals and some other magnets set the film's thinning and inner displacements and each slab's far face, which DFT holds as they are. r²SCAN+rVV10 in our DFT code (PAW, 480 eV, dipole correction) relaxed up to 6 Å on each side of the interface, and the same atoms of each slab alone, for up to three pairs of endings. The values are those of the pair with the highest work of separation less the cost of its two cuts, which is the potential's less what the bare slabs gain in DFT.", "check_against_measurements": {"summary": "The works were compared with published values for 30 pairs. The 6 pairs of solid elements, whose values rest on estimated surface energies, were 0.27 J/m² off (root mean square), but the 24 of a metal on a carbide, nitride or boride, mostly measured as liquid drops and then raised by 28% (the median by which the solid metals' calculated surface energies exceed their liquids' measured surface tensions), were 1.3 J/m² too high on average, and their differences hardly beat predicting none (1.15 against 1.26 J/m²). The work functions of 41 faces, nearly all of elements, were 0.31 eV off, and 0.11 eV too low on average. Works between other compounds, and the distance, are unchecked. About a fifth of the library was added after this comparison: most of its magnets, ordered alloys and semimetals, every crystal of over 24 atoms, and those with Pr, Nd or a noble gas.", "properties": {"work of separation": {"bar": "missed, with an error in a change of 1.18 J/m², against a bar of 0.45 and 1.44 for predicting no change", "least_change_taken_as_resolved": "1.45 J/m²"}, "contact potential": {"bar": "missed, with an error in a change of 0.41 eV, against a bar of 0.30 and 0.82 for predicting no change", "least_change_taken_as_resolved": "0.45 eV"}}}, "warnings": ["Nothing tests how far the two crystals would react in time, or whether this interface could be grown. Other faces, endings or oxygen contents can give very different values."], "caution": "Some of these results are doubtful; see the notes after them.", "substrate": {"formula": "SrHg", "space_group": "Pm-3m", "lattice_lengths_A": [3.949, 3.949, 3.949], "face": "(111)", "cells_in_the_ending": 1, "outer_planes_before_relaxing": "Hg, Sr at 1.1 Å, Hg at 2.3 Å", "on_the_relaxed_bare_face": "each element's outermost atom lies at a depth of 0.0 Å for Hg and 0.6 Å for Sr", "bare_work_function_eV": 3.05}, "film": {"formula": "IrGe4", "space_group": "P3_121", "lattice_lengths_A": [6.206, 6.206, 7.779], "face": "(0001)", "cells_in_the_ending": 1, "outer_planes_before_relaxing": "Ge, Ir at 0.4 Å, Ge at 0.8 Å, Ge₂ at 1.7 Å", "on_the_relaxed_bare_face": "each element's outermost atom lies at a depth of 0.0 Å for Ge and 0.4 Å for Ir", "note": "The lattice lengths are the unstrained crystal's, and the bare levels the strained film's.", "bare_work_function_eV": 4.56}, "fit": "3 cells of IrGe₄(0001) on 4 of SrHg(111), with [10-10] along [10-1], in 108.0 Å² and 123 atoms; the film is strained by +3.9% and +3.9% in the plane and −2.9% along its normal", "values": {"work_of_separation_J_per_m2": 1.83, "shortest_distance_across_A": 2.72, "contact_potential_eV": 1.51}, "standard_errors": {"work_of_separation_J_per_m2": 0.01, "contact_potential_eV": 0.32, "shortest_distance_across_A": 0.03}, "definitions": {"work_of_separation_J_per_m2": "The energy to part the interface into two relaxed slabs, with the film still strained.", "shortest_distance_across_A": "The shortest distance between an atom of the substrate and one of the film.", "contact_potential_eV": "The film's work function less the substrate's, on the bare faces that join.", "standard_errors": "Rough allowances for tied endings, a field in a slab, charge in r²SCAN's bands or a semimetal's gap on the k-mesh. They aren't statistical, and leave out the method's own error."}, "search": ["the learned potential PET-MAD, with D3's dispersion, relaxed 96 placings of 6 pairs of endings, and has a work of separation of 1.82 J/m² for this one", "SrHg ends, before relaxing and in one cell of its face, in Hg, Sr at 1.1 Å, Hg at 2.3 Å", "IrGe₄ ends, before relaxing and in one cell of its face, in Ge, Ir at 0.4 Å, Ge at 0.8 Å, Ge₂ at 1.7 Å", "IrGe₄ is chiral, and the search may have laid it in either hand"], "other_endings": ["in the same DFT with SrHg ending in Sr, Hg at 1.1 Å, Sr at 2.3 Å, which ranks 0.01 J/m² behind: contact potential +2.03 eV and work of separation 1.84 J/m², with a bare work function of 2.53 eV for SrHg and Ge–Hg nearest across (its joined cell's furthest atom, of Ge, moved 3.20 Å; less sure, for a rearranged joined cell, a rearranged bare slab and a slab that may have changed form)", "in the same DFT with SrHg ending in Sr, Hg at 1.1 Å, Sr at 2.3 Å and IrGe₄ ending in Ge₂, Ge at 0.9 Å, Ir at 1.3 Å, Ge at 1.7 Å, which ranks 0.02 J/m² behind: contact potential +2.15 eV and work of separation 1.84 J/m², with a bare work function of 2.53 eV for SrHg, a bare work function of 4.68 eV for IrGe₄ and Ge–Hg nearest across (its joined cell's furthest atom, of Ge, moved 1.99 Å; less sure, for a rearranged joined cell and a rearranged bare slab)", "another pair of endings ties with the first, in this ranking or in the potential's alone, so its values could have come first"], "bonding": "shortest distance across 2.72 Å (Ge–Hg, the film's atom first); contacts within 1.17 times their covalent radii and 0.7 Å of both atoms' shortest: Ge–Hg 4.6 per nm² at 2.72–2.94 Å, Ir–Hg 3.7 per nm² at 2.76–2.87 Å, Ge–Sr 17.6 per nm² at 3.09–3.63 Å, Ir–Sr 4.6 per nm² at 3.13–3.39 Å", "structure": {"cell_A": [[11.168, 0.0, 0.0], [-5.584, 9.672, 0.0], [0.0, 0.0, 40.32]], "symbols": "Sr Hg Sr Hg Sr Hg Sr Hg Sr Hg Sr Hg Sr Hg Sr Hg Sr Hg Sr Hg Sr Hg Sr Hg Sr Hg Sr Hg Sr Hg Sr Hg Sr Hg Sr Hg Sr Hg Sr Hg Sr Hg Sr Hg Sr Hg Sr Hg Ge Ge Ge Ir Ge Ge Ge Ge Ir Ge Ge Ge Ge Ir Ge Ge Ge Ge Ir Ge Ge Ge Ge Ir Ge Ge Ge Ge Ir Ge Ge Ge Ge Ir Ge Ge Ge Ge Ir Ge Ge Ge Ge Ir Ge Ge Ge Ge Ir Ge Ge Ge Ge Ir Ge Ge Ge Ge Ir Ge Ge Ge Ge Ir Ge Ge Ge Ge Ir Ge Ge Ge Ge Ir Ge", "substrate_atoms": 48, "positions_from_the_learned_potential_A": [[-5.58, 9.67, 7.44], [0.0, 3.22, 8.61], [2.8, 1.61, 9.79], [0.0, 0.0, 10.85], [0.0, 3.22, 12.04], [2.79, 1.61, 13.17], [-0.0, 0.0, 14.31], [-0.03, 3.29, 15.4], [2.79, 1.56, 16.46], [5.54, 9.56, 17.74], [-0.02, 3.04, 18.75], [3.17, 1.75, 19.56], [-2.79, 4.84, 7.44], [-2.79, 8.06, 8.61], [0.0, 6.45, 9.79], [-2.79, 4.84, 10.85], [-2.79, 8.06, 12.04], [-0.0, 6.45, 13.17], [-2.79, 4.84, 14.31], [-2.64, 7.93, 15.64], [0.25, 6.56, 17.13], [8.32, 4.86, 17.52], [-2.89, 8.15, 19.32], [1.44, 5.51, 20.19], [0.0, 9.67, 7.44], [5.59, 3.22, 8.61], [8.38, 1.61, 9.79], [5.59, 0.0, 10.85], [5.59, 3.22, 12.04], [8.38, 1.61, 13.17], [5.58, 0.0, 14.31], [5.57, 3.26, 15.65], [8.34, 1.57, 16.46], [5.45, 0.12, 17.79], [6.3, 2.77, 19.9], [8.83, 0.87, 19.46], [2.8, 4.84, 7.44], [2.79, 8.06, 8.61], [5.59, 6.45, 9.79], [2.79, 4.84, 10.85], [2.8, 8.06, 12.04], [5.58, 6.45, 13.17], [2.79, 4.84, 14.31], [2.74, 8.06, 15.35], [5.52, 6.52, 16.39], [3.17, 4.61, 17.87], [3.95, 7.75, 20.99], [5.62, 5.77, 19.3], [9.34, 0.87, 32.88], [0.18, 9.01, 32.7], [4.87, 1.72, 31.9], [-2.1, 9.34, 31.3], [2.02, 1.64, 31.01], [9.39, 0.61, 30.21], [-4.28, 8.52, 30.27], [4.73, 0.08, 29.26], [1.67, 9.5, 28.92], [0.44, 0.72, 28.63], [-2.2, 7.82, 27.65], [3.41, 1.64, 27.67], [6.29, 0.74, 26.77], [5.16, 9.51, 26.4], [-3.44, 9.67, 26.07], [8.62, 0.56, 25.1], [-0.12, 8.52, 25.14], [4.66, 1.78, 24.28], [-2.22, 9.27, 23.87], [1.73, 1.49, 23.45], [9.4, 0.81, 22.43], [-4.28, 8.38, 22.57], [4.63, 0.16, 21.7], [7.15, 0.04, 21.57], [0.5, 0.73, 20.96], [-1.83, 7.32, 32.88], [5.77, 5.78, 32.7], [4.87, 8.17, 31.9], [3.49, 6.11, 31.3], [2.02, 8.09, 31.01], [-1.78, 7.06, 30.21], [1.3, 5.29, 30.27], [4.73, 6.53, 29.26], [7.25, 6.28, 28.92], [0.44, 7.17, 28.63], [3.38, 4.59, 27.65], [3.41, 8.09, 27.67], [6.29, 7.19, 26.77], [-0.42, 6.29, 26.4], [2.13, 6.52, 26.09], [-2.57, 7.05, 25.07], [5.49, 5.29, 25.19], [4.84, 8.32, 24.19], [3.42, 6.25, 23.96], [1.87, 8.26, 23.54], [-1.62, 7.05, 22.27], [1.57, 4.93, 23.01], [5.13, 5.19, 22.39], [7.28, 6.13, 21.5], [0.34, 8.04, 20.21], [3.76, 4.09, 32.88], [0.18, 2.56, 32.7], [-0.71, 4.95, 31.9], [9.07, 2.89, 31.3], [7.6, 4.87, 31.01], [3.8, 3.83, 30.21], [6.89, 2.07, 30.27], [-0.86, 3.3, 29.26], [1.67, 3.05, 28.92], [6.02, 3.94, 28.63], [8.96, 1.37, 27.65], [-2.18, 4.86, 27.67], [0.71, 3.97, 26.77], [5.16, 3.06, 26.4], [7.73, 3.24, 26.1], [3.04, 3.87, 25.08], [-0.08, 2.07, 25.18], [-0.68, 5.12, 24.17], [9.0, 2.9, 23.95], [7.61, 5.0, 23.63], [3.94, 2.95, 22.05], [6.87, 1.9, 23.07], [-0.94, 3.34, 21.81], [1.5, 3.0, 21.57], [-2.23, 4.88, 20.21]], "relaxed_positions_A": [[-5.58, 9.67, 7.44], [0.0, 3.22, 8.61], [2.8, 1.61, 9.79], [0.0, 0.0, 10.85], [0.0, 3.22, 12.04], [2.79, 1.61, 13.17], [0.0, 0.0, 14.31], [0.01, 3.26, 15.4], [2.82, 1.55, 16.48], [5.46, 9.52, 17.78], [-0.04, 3.02, 18.72], [3.16, 1.64, 19.63], [-2.79, 4.84, 7.44], [-2.79, 8.06, 8.61], [0.0, 6.45, 9.79], [-2.79, 4.84, 10.85], [-2.79, 8.06, 12.04], [0.0, 6.45, 13.17], [-2.79, 4.84, 14.31], [-2.59, 7.91, 15.55], [0.31, 6.54, 17.04], [8.35, 4.88, 17.55], [-2.85, 8.07, 19.22], [1.39, 5.51, 20.13], [0.0, 9.67, 7.44], [5.59, 3.22, 8.61], [8.38, 1.61, 9.79], [5.59, 0.0, 10.85], [5.59, 3.22, 12.04], [8.38, 1.61, 13.17], [5.58, 0.0, 14.31], [5.6, 3.23, 15.46], [8.32, 1.56, 16.44], [5.49, 0.13, 17.85], [6.2, 2.82, 19.95], [8.74, 0.91, 19.44], [2.8, 4.84, 7.44], [2.79, 8.06, 8.61], [5.59, 6.45, 9.79], [2.79, 4.84, 10.85], [2.8, 8.06, 12.04], [5.58, 6.45, 13.17], [2.79, 4.84, 14.31], [2.81, 8.05, 15.28], [5.54, 6.51, 16.38], [3.22, 4.56, 17.96], [3.91, 7.78, 20.94], [5.62, 5.81, 19.31], [9.35, 0.86, 32.86], [0.19, 8.99, 32.68], [4.88, 1.71, 31.88], [-2.09, 9.33, 31.28], [2.02, 1.63, 31.0], [9.39, 0.6, 30.19], [-4.28, 8.51, 30.25], [4.73, 0.07, 29.25], [1.67, 9.49, 28.9], [0.45, 0.71, 28.61], [-2.2, 7.81, 27.64], [3.42, 1.63, 27.65], [6.3, 0.73, 26.76], [5.17, 9.5, 26.39], [-3.41, 9.66, 26.07], [8.63, 0.53, 25.07], [-0.12, 8.51, 25.14], [4.71, 1.76, 24.26], [-2.22, 9.28, 23.86], [1.72, 1.53, 23.45], [9.39, 0.82, 22.42], [-4.25, 8.4, 22.56], [4.59, 0.14, 21.66], [7.12, 0.06, 21.54], [0.55, 0.72, 20.93], [-1.82, 7.31, 32.86], [5.77, 5.77, 32.68], [4.88, 8.16, 31.88], [3.49, 6.1, 31.28], [2.02, 8.08, 31.0], [-1.78, 7.05, 30.19], [1.31, 5.28, 30.25], [4.73, 6.52, 29.25], [7.26, 6.27, 28.9], [0.45, 7.16, 28.61], [3.39, 4.58, 27.64], [3.42, 8.08, 27.65], [6.3, 7.18, 26.76], [-0.42, 6.27, 26.39], [2.15, 6.5, 26.08], [-2.57, 7.02, 25.04], [5.48, 5.3, 25.18], [4.84, 8.34, 24.15], [3.42, 6.26, 23.93], [1.84, 8.26, 23.52], [-1.62, 7.09, 22.27], [1.54, 5.0, 22.94], [5.12, 5.25, 22.37], [7.28, 6.16, 21.49], [0.36, 8.03, 20.18], [3.76, 4.08, 32.86], [0.19, 2.55, 32.68], [-0.71, 4.94, 31.88], [9.08, 2.88, 31.28], [7.61, 4.86, 31.0], [3.81, 3.82, 30.19], [6.89, 2.06, 30.25], [-0.85, 3.29, 29.25], [1.67, 3.04, 28.9], [6.03, 3.93, 28.61], [8.97, 1.36, 27.64], [-2.17, 4.85, 27.65], [0.71, 3.96, 26.76], [5.17, 3.05, 26.39], [7.76, 3.24, 26.11], [3.05, 3.87, 25.03], [-0.08, 2.06, 25.18], [-0.68, 5.12, 24.14], [9.01, 2.89, 23.94], [7.58, 4.98, 23.6], [3.9, 3.05, 22.1], [6.9, 1.91, 23.06], [-0.92, 3.34, 21.8], [1.51, 3.01, 21.53], [-2.27, 4.82, 20.23]], "largest_force_eV_per_A": 0.044}, "notes_on_the_results": {"warnings": ["The joined cell has rearranged, moving an atom of Sr in SrHg by 2.4 Å and an atom of Ge in IrGe₄ by 3.0 Å, and another search could end elsewhere.", "Alone, the slab of IrGe₄ has rearranged, moving an atom of Ge by 1.9 Å. Its bare levels are that slab's, and the work is measured against it."]}, "run_times": ["structure search with the learned potential PET-MAD and D3 (123 atoms): 533 s on 16 vCPUs (AMD EPYC).", "r²SCAN+rVV10 relaxation of a slab in our DFT code, 5 runs (75 to 123 atoms): 96 to 394 s each on 16 vCPUs (AMD EPYC, Intel Xeon).", "r²SCAN+rVV10 single point of a slab in our DFT code, 3 runs (123 atoms): 271 to 520 s each on 60 vCPUs (Intel Xeon).", "r²SCAN+rVV10 relaxation of a slab in our DFT code, 2 runs (48 atoms): 53 to 156 s each on 16 vCPUs (AMD EPYC).", "r²SCAN+rVV10 single point of a slab in our DFT code (48 atoms): 240 s on 16 vCPUs (AMD EPYC).", "r²SCAN+rVV10 single point of a slab in our DFT code, 3 runs (48 to 75 atoms): 39 to 208 s each on 16 vCPUs (AMD EPYC, Intel Xeon)."]}